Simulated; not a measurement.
{"formula": "Ba4Pd3Ge", "space_group": "Pmm2", "property": "electric field gradients and quadrupole couplings", "method": {"name": "r²SCAN", "program": "our DFT code", "known_error": "In our tests on 74 crystals, 83 quadrupole couplings of various elements lay typically 10% from the measured ones, and within 25% four times in five, though small ones can be far off."}, "notes": ["The gradients are for atoms at rest. Vzz is the tensor's principal value of largest size. A coupling is the size of eQVzz/h, for the isotope's tabulated quadrupole moment Q (Stone, IAEA, INDC(NDS)-0833, 2021). A site's number counts its element's sites in the structure's order."], "caution": "Some of these results are doubtful; see the notes after them.", "structure": {"cell": {"a": 4.741, "b": 4.705, "c": 11.392}, "sites": [["Ba", "1a", 0, 0, 0], ["Ba", "1b", 0, 0.5, 0.4986], ["Ba", "1c", 0.5, 0, 0.7113], ["Ba", "1d", 0.5, 0.5, 0.2201], ["Pd", "1a", 0, 0, 0.2953], ["Pd", "1b", 0, 0.5, 0.8145], ["Pd", "1c", 0.5, 0, 0.4237], ["Ge", "1d", 0.5, 0.5, 0.9041]], "relaxed_in": "r²SCAN", "starting_structure": "a calculated one from the Alexandria database"}, "values": {"sites": {"Ba1": {"Vzz_1e21_V_per_m2": 5.03, "asymmetry": 0.36, "Vzz_axis": "along c (towards a neighbouring Pd)", "isotope": "137Ba", "quadrupole_coupling_size_MHz": 28.7, "highest_NQR_line_MHz": 14.7}, "Ba2": {"Vzz_1e21_V_per_m2": -7.21, "asymmetry": 0.31, "Vzz_axis": "along b", "isotope": "137Ba", "quadrupole_coupling_size_MHz": 41.2, "highest_NQR_line_MHz": 20.9}, "Ba3": {"Vzz_1e21_V_per_m2": 10.7, "asymmetry": 0.26, "Vzz_axis": "along a", "isotope": "137Ba", "quadrupole_coupling_size_MHz": 60.9, "highest_NQR_line_MHz": 30.8}, "Ba4": {"Vzz_1e21_V_per_m2": -6.0, "asymmetry": 0.58, "Vzz_axis": "along b", "isotope": "137Ba", "quadrupole_coupling_size_MHz": 34.3, "highest_NQR_line_MHz": 18.1}, "Pd1": {"Vzz_1e21_V_per_m2": 8.08, "asymmetry": 0.91, "isotope": "105Pd", "quadrupole_coupling_size_MHz": 129, "highest_NQR_line_MHz": 34.6}, "Pd2": {"Vzz_1e21_V_per_m2": -17.9, "asymmetry": 0.05, "isotope": "105Pd", "quadrupole_coupling_size_MHz": 285, "highest_NQR_line_MHz": 85.5}, "Pd3": {"Vzz_1e21_V_per_m2": 7.67, "asymmetry": 0.83, "isotope": "105Pd", "quadrupole_coupling_size_MHz": 122, "highest_NQR_line_MHz": 33.3}, "Ge": {"Vzz_1e21_V_per_m2": -5.06, "asymmetry": 0.56, "isotope": "73Ge", "quadrupole_coupling_size_MHz": 24.0, "highest_NQR_line_MHz": 3.89}}}, "ground_state": {"method": "r²SCAN", "program": "our DFT code", "energy_above_hull_meV_per_atom": 53, "magnetic_order": "none"}, "notes_on_the_results": {"notes": ["The gradient at Pd1, Pd2 and Pd3 is what is left of large parts that cancel. In our repeats of gradients over 0.3 × 10²¹ V/m² that passed our other checks, our DFT code's and VASP's sizes differed by over a quarter at 3 of 36 sites of Pd and 12 of 55 of Pt.", "At Pd1, Pd2, Pd3 and Ge, a coarser mesh of k-points may change the gradient by up to a quarter, or by 0.04 × 10²¹ V/m² where it is small.", "Where the asymmetry is near 1, Vzz's sign and axis say little."]}, "run_times": {"this_property": ["Our DFT code, r²SCAN single point with electric field gradients, 2 runs (8 atoms): 26 s (720 k-points) and 41 s (1,440 k-points) on 16 vCPUs (AMD EPYC)."]}}